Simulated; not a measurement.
{"formula": "La2GaAlO6", "space_group": "C2/m", "property": "electric field gradients and quadrupole couplings", "method": {"name": "r²SCAN", "program": "dft", "known_error": "In our tests on 74 crystals, 83 quadrupole couplings of various elements lay typically 10% from the measured ones, and within 25% four times in five, though small ones can be far off."}, "notes": ["The gradients are for atoms at rest. Vzz is the tensor's principal value of largest size. A coupling is the size of eQVzz/h, for the isotope's tabulated quadrupole moment Q (Stone, IAEA, INDC(NDS)-0833, 2021). A site's number counts its element's sites in the structure's order.", "The remaining notes are on the crystal's structure and ground state.", "The gap in r²SCAN is typically 20 to 30% too narrow, by our tests."], "caution": "Some of these results are doubtful; see the notes after them.", "values": {"sites": {"La": {"Vzz_1e21_V_per_m2": -6.61, "asymmetry": 0.69, "isotope": "139La", "quadrupole_coupling_size_MHz": 32.9, "highest_NQR_line_MHz": 6.7}, "Ga": {"Vzz_1e21_V_per_m2": -0.32, "asymmetry": 0.8, "isotope": "69Ga", "quadrupole_coupling_size_MHz": 1.3, "highest_NQR_line_MHz": 0.719}, "Al": {"Vzz_1e21_V_per_m2": -0.104, "asymmetry": 0.49, "Vzz_axis": "at 45° to its shortest bond (to O)", "isotope": "27Al", "quadrupole_coupling_size_MHz": 0.37, "highest_NQR_line_MHz": 0.106}, "O1": {"Vzz_1e21_V_per_m2": 3.93, "asymmetry": 0.31, "isotope": "17O", "quadrupole_coupling_size_MHz": 2.43, "highest_NQR_line_MHz": 0.716}, "O2": {"Vzz_1e21_V_per_m2": 3.8, "asymmetry": 0.05, "isotope": "17O", "quadrupole_coupling_size_MHz": 2.36, "highest_NQR_line_MHz": 0.706}}}, "structure": {"cell": {"a": 9.402, "b": 5.424, "c": 5.46, "beta": 125.44}, "sites": [["La", "4i", 0.2499, 0, 0.747], ["Ga", "2a", 0, 0, 0], ["Al", "2d", 0, 0.5, 0.5], ["O", "4i", 0.2546, 0, 0.1967], ["O", "8j", 0.0304, 0.2542, 0.2853]], "relaxed_in": "r²SCAN", "starting_structure": "a calculated one from the Alexandria database"}, "ground_state": {"method": "r²SCAN", "program": "dft", "energy_above_hull_meV_per_atom": 4, "magnetic_order": "none"}, "notes_on_the_results": {"notes": ["By Löwdin's projections, Al's p orbital along the axis of Vzz holds 0.46 electrons, and the two across it 0.46 each on average. These counts move charge from anions to cations, so they compare only between sites with like neighbours, and to about 0.03 electron. In our tests an imbalance of under 0.2 electron followed the gradient poorly.", "Where the asymmetry is near 1, Vzz's sign and axis say little.", "The remaining notes are on the crystal's structure and ground state.", "The crystal's relaxation began in space group P2_1/c with 20 atoms in the primitive cell, and ended within 0.03 Å of the higher symmetry of space group C2/m."]}, "run_times": {"this_property": ["r²SCAN single point with electric field gradients (10 atoms, 7×7×7 k-mesh): 14 s on 4 vCPUs (AMD EPYC).", "r²SCAN single point (10 atoms, 7×7×7 k-mesh): 18 s on 4 vCPUs (AMD EPYC).", "Together these used 2.1 vCPU-minutes."]}}